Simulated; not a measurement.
{"series": "Guests making the same hops into vacancies of amorphous TiN, in which only the guest changes", "guest": "W", "host": "amorphous TiN", "what": "One W atom on a site of Ti, hopping into a vacancy of that site's element beside it. A real glass needn't diffuse by vacancies, which can close up, above all when it's warm.", "method": "Plane-wave PAW DFT in our DFT code, in neutral cells at the host's own lattice, with a Gaussian smearing of 0.1 eV and no vibrational terms. r²SCAN relaxed the atoms to about 0.025 eV/Å, and ran climbing-image elastic bands to 0.06, at the one k-point (¼, ¼, ¼) and without the program's default test that a top has only one unstable direction. Its energies are single points with a search for lower electronic states, on a shifted 2×2×2 mesh, with a smooth cutoff centred on 510 eV, and are extrapolated to no smearing. PBEsol and RPBE have the same structures, scaled to the host's volume in that functional, with no relaxation or search of their own, so a very low barrier can come out negative. They start from r²SCAN's state, or for a foreign guest from V to Ni afresh, with a moment on it.", "search": "The learned potential PET-MAD-S 1.6 tried 16 random vacancies, each with up to three of its nearest like atoms. 15 stayed open at both ends of a hop with a barrier, and each took its easiest such hop. r²SCAN ran 8 of them for the host's own atom, and these are among those that it confirmed. So they aren't a fair sample of all its sites, and probably favour that atom over a guest. A guest starts from that atom's band. The potential also relaxed three bowed paths for it, and r²SCAN ran the lowest that went another way, if that was about as low. Other neighbours' hops, and the vacancy's way back round the guest, weren't tried.", "definitions": "The substitution energy is that of exchanging a host atom for the guest, with both elements as reservoirs. It and the binding count from any lower state to which the host relaxed once its atom was put back (host_settled_by_eV). A vacancy's formation energy is against its own element too. The binding is positive where the guest makes the vacancy cheaper to form. The barrier is the path's top over its start. The activation over the host's own atom is the guest's barrier, less that atom's on the same hop and less the binding. An element's reference is its crystal, relaxed in each functional: body-centred cubic W; hexagonal close-packed Ti. A rate is (kT/h) exp(−barrier/kT), with that prefactor assumed, for a guest that is already at the start. It ignores the hop back, and so is no rate of diffusion. Neighbours lie within 0.45 Å of the sum of the two covalent radii. Charges and volumes are Bader's, and are null where the program warned of unstable basins at or beside the guest, and for Be, whose charges proved erratic. Moments are Hirshfeld's, and in a host that is otherwise no magnet a small one on the cell alone may be an artefact. atoms_near lists those within 3.6 Å of the guest, by their x, y and z from it in Å. band is at the one k-point, and gives each image's distance of the guest from its start in Å, and its energy in eV. Of the other bands, an unfinished one was usually stopped as too high, so its top is no saddle, and one to no well ends under 0.05 eV below its top. band's_warnings are the program's own codes. estimated_change_at_a_relaxed_volume_eV comes from the pressures and the bulk modulus, and isn't included in any value.", "lab_check": "This sort of host hasn't been checked. In metallic glasses, changes between guests in the main method's mean activation over the host's own atom missed those in measured activation energies of diffusion by 105% of their size.", "known_errors": "Sites differ, and one guest's barriers in one host scatter by a median 60% of their mean. A missed path leaves a barrier too high. Twice as many bowed paths from another seed moved 48 barriers by a mean of 0.000 eV (0.0% of their mean size). Going from the one k-point to the mesh moved 1309 barriers of voids and vacancies by a mean of 0.05 eV (5% of their mean size), and a 3×3×3 mesh then moved 16 voids' barriers by a mean of 0.02 eV (1% of their mean size). VASP's r²SCAN, on the same structures, differed from 23 barriers by a mean of 0.005 eV (0.5% of their mean size). The test of a top's order left 13 voids' barriers unchanged, 12 of them in metallic glasses. Three more, in trial cells of nitrides, gave no comparison, as the repeat found a lower start. No larger cell was tried.", "the_host": {"cells": "2 periodic cells with no surface, chosen from four or five for a low energy and no strong Bragg peak, though so small a cell can be partly ordered or demixed. Learned potentials quenched them from the melt (PET-MAD-S 1.6 at about 700 and 2000 K/ps), with springs to keep hot anions from pairing. The learned PET-MAD-S 1.6 annealed each briefly and kept whichever of 340 or more local disturbances, swaps of unlike atoms among them, lowered it, and r²SCAN relaxed it to about zero stress. Such a glass can still settle further, and a deposited film can be more porous, less pure or crystalline.", "atoms_in_a_cell": {"N": 60, "Ti": 60}, "in_r²SCAN_without_spin": {"density_g_cm3": 4.77, "one_cell's_rough_bulk_modulus_GPa": 200, "states_at_the_Fermi_level_per_eV_and_atom": 0.4, "mean_Bader_charges_e": {"N": -1.73, "Ti": 1.73}}}, "over_the_hops": {"on_Ti_sites": {"substitution_energy_eV": {"count": 4, "mean": {"r²SCAN": 2.76, "PBEsol": 2.49, "RPBE": 2.5}, "r²SCAN's_range": [2.66, 3.04], "r²SCAN's_standard_error": 0.09, "methods'_agreement_beyond_0.05_eV": {"on_each_member's_sign": {"agree": 4, "disagree": 0}, "on_each_pair's_order": {"agree": 3, "disagree": 0, "too_close_to_tell": 3}}}, "binding_to_the_vacancy_eV": {"count": 3, "mean": {"r²SCAN": -0.04, "PBEsol": -0.05, "RPBE": 0.0}, "r²SCAN's_range": [-0.23, 0.07], "r²SCAN's_standard_error": 0.09, "methods'_agreement_beyond_0.05_eV": {"on_each_member's_sign": {"agree": 1, "disagree": 0, "too_close_to_tell": 2}, "on_each_pair's_order": {"agree": 2, "disagree": 0, "too_close_to_tell": 1}}}, "barrier_eV": {"count": 4, "mean": {"PBEsol": 2.17, "RPBE": 1.87}, "r²SCAN's_range": [1.28], "r²SCAN's_standard_error": 0.49, "methods'_agreement_beyond_0.05_eV": {"on_each_member's_sign": {"agree": 4, "disagree": 0}, "on_each_pair's_order": {"agree": 5, "disagree": 0, "too_close_to_tell": 1}}}, "activation_over_the_host's_own_atom_eV": {"count": 3, "mean": {"r²SCAN": 0.54, "PBEsol": 0.61, "RPBE": 0.55}, "r²SCAN's_range": [0.3, 0.68], "r²SCAN's_standard_error": 0.12, "methods'_agreement_beyond_0.05_eV": {"on_each_member's_sign": {"agree": 3, "disagree": 0}, "on_each_pair's_order": {"agree": 2, "disagree": 0, "too_close_to_tell": 1}}}}}, "hops": [{"hop": 1, "cell": 1, "between_sites_of": "Ti", "barrier_eV": {"r²SCAN": 1.28, "PBEsol": 1.52, "RPBE": 1.21}, "end_over_start_eV": {"r²SCAN": 0.17, "PBEsol": 0.28, "RPBE": 0.21}, "substitution_energy_eV": {"r²SCAN": 3.04, "PBEsol": 2.68, "RPBE": 2.73}, "binding_to_the_vacancy_eV": {"r²SCAN": 0.03, "PBEsol": 0.03, "RPBE": 0.03}, "activation_over_the_host's_own_atom_eV": {"r²SCAN": 0.3, "PBEsol": 0.54, "RPBE": 0.37}, "barrier_of_the_host's_own_atom_eV": {"r²SCAN": 0.94, "PBEsol": 0.95, "RPBE": 0.81}, "log10_of_the_hop's_rate_per_s": {"100 °C": {"r²SCAN": -4.4, "PBEsol": -7.7, "RPBE": -3.5, "spread": 4.2}, "400 °C": {"r²SCAN": 3.6, "PBEsol": 1.8, "RPBE": 4.1, "spread": 2.3}}, "in_r²SCAN": {"with_no_vacancy": {"distance_from_the_site_Å": 0.1, "neighbours": {"N": {"count": 6, "shortest_Å": 2.03, "mean_Å": 2.14}, "Ti": {"count": 10, "shortest_Å": 2.59, "mean_Å": 3.14}}, "charge_e": 1.86, "volume_Å³": 12.5, "moment_μB": 0.0}, "at_the_start": {"neighbours": {"N": {"count": 5, "shortest_Å": 2.01, "mean_Å": 2.08}, "Ti": {"count": 9, "shortest_Å": 2.7, "mean_Å": 3.15}}, "charge_e": 1.81, "volume_Å³": 13.1, "moment_μB": 0.0}, "at_the_top": {"neighbours": {"N": {"count": 4, "shortest_Å": 1.93, "mean_Å": 2.11}, "Ti": {"count": 8, "shortest_Å": 2.75, "mean_Å": 3.1}}, "charge_e": 1.32, "volume_Å³": 16.6, "moment_μB": 0.0, "atoms_near": "N 0.30 1.87 0.39; N 1.63 -0.72 -0.79; N -1.69 -0.23 0.96; N -0.20 -2.40 0.96; Ti -1.36 1.58 1.78; Ti 0.52 -2.63 -0.88; Ti -0.76 -0.79 -2.68; Ti -2.90 0.40 -0.77; Ti -2.04 -2.34 0.22; N 1.87 -0.88 2.37; Ti 2.69 0.91 -1.48; N -1.93 0.93 -2.48; Ti 3.16 -0.92 0.75; N -2.55 2.25 0.12; N -1.25 -2.73 -1.68; N 0.06 1.34 3.28"}, "moving_most_across_the_top": "the guest", "at_the_end": {"neighbours": {"N": {"count": 4, "shortest_Å": 1.98, "mean_Å": 2.11}, "Ti": {"count": 11, "shortest_Å": 2.62, "mean_Å": 3.12}}, "charge_e": 0.94, "volume_Å³": 16.7, "moment_μB": 0.0}, "jump_Å": 2.63, "neighbours_left_behind": 8, "other_atoms_that_moved_over_1_Å": [], "band": [[0.0, 0.0], [0.4, 0.78], [1.0, 1.25], [1.6, 0.54], [1.7, -0.01], [2.2, 0.26], [2.6, 0.17]], "band's_warnings": ["neb_end_point"], "moved_with_spin": false, "rise_in_the_cell's_pressure_from_start_to_top_GPa": 0.66, "estimated_change_at_a_relaxed_volume_eV": {"barrier": 0.0}}}, {"hop": 2, "cell": 1, "between_sites_of": "Ti", "doubts": ["Some of these results are doubtful; see the notes after them."], "barrier_eV": {"r²SCAN": 1.8, "RPBE": 1.57}, "end_over_start_eV": {"r²SCAN": -0.08, "PBEsol": -0.25, "RPBE": -0.23}, "substitution_energy_eV": {"r²SCAN": 2.67, "PBEsol": 2.52, "RPBE": 2.47}, "binding_to_the_vacancy_eV": {"r²SCAN": 0.07, "PBEsol": 0.01, "RPBE": 0.11}, "activation_over_the_host's_own_atom_eV": {"r²SCAN": 0.68, "PBEsol": 0.64, "RPBE": 0.65}, "barrier_of_the_host's_own_atom_eV": {"r²SCAN": 1.05, "PBEsol": 1.15, "RPBE": 0.8}, "vacancy's_formation_energy_with_no_guest_eV": {"r²SCAN": 2.95, "PBEsol": 3.41, "RPBE": 2.58}, "log10_of_the_hop's_rate_per_s": {"100 °C": {"r²SCAN": -11.4, "PBEsol": -11.3, "RPBE": -8.3, "spread": 3.1}, "400 °C": {"r²SCAN": -0.3, "PBEsol": -0.3, "RPBE": 1.4, "spread": 1.7}}, "in_r²SCAN": {"with_no_vacancy": {"distance_from_the_site_Å": 0.3, "neighbours": {"N": {"count": 5, "shortest_Å": 2.05, "mean_Å": 2.28}, "Ti": {"count": 11, "shortest_Å": 2.71, "mean_Å": 3.07}}, "charge_e": 0.81, "volume_Å³": 17.2, "moment_μB": 0.0}, "at_the_start": {"neighbours": {"N": {"count": 4, "shortest_Å": 1.98, "mean_Å": 2.2}, "Ti": {"count": 10, "shortest_Å": 2.66, "mean_Å": 3.07}}, "charge_e": 0.81, "volume_Å³": 18.0, "moment_μB": 0.0, "atoms_near": "N 0.89 1.56 -0.84; N -0.59 -0.96 -1.72; N 0.32 -1.49 1.43; Ti 2.23 -1.35 0.56; N -2.37 -1.11 0.51; Ti -0.84 -2.56 -0.17; N -2.06 1.93 0.81; Ti 2.04 1.94 1.02; Ti -1.55 -1.33 2.26; Ti 2.65 0.68 -1.43; Ti -0.97 1.63 2.45; Ti 0.00 0.48 -3.13; Ti 1.02 -2.10 -2.19; Ti 1.26 -0.43 3.01; Ti -3.31 0.57 1.02; N 3.55 0.16 0.26"}, "at_the_top": {"neighbours": {"N": {"count": 4, "shortest_Å": 1.88, "mean_Å": 2.12}, "Ti": {"count": 8, "shortest_Å": 2.88, "mean_Å": 3.24}}, "charge_e": 1.5, "volume_Å³": 17.9, "moment_μB": 0.7, "cell's_moment_μB": 0.9, "moment's_size_in_each_method_μB": {"r²SCAN": 0.7, "PBEsol": 0.4, "RPBE": 0.6}, "atoms_near": "N -0.97 0.49 1.54; N 1.91 -0.15 0.00; N -0.58 0.13 -1.90; N 0.38 -2.52 -0.94; Ti 1.03 -1.19 -2.41; Ti -2.49 -0.22 -1.55; Ti 2.29 1.91 -0.35; Ti -2.40 -0.93 1.73; Ti -0.02 0.21 3.34; N -1.69 -2.67 1.32; Ti 0.29 1.60 -3.06; N 0.87 2.89 -1.83; Ti 3.00 0.52 1.83; N -1.08 3.30 0.75"}, "moving_most_across_the_top": "the guest", "at_the_end": {"neighbours": {"N": {"count": 5, "shortest_Å": 1.98, "mean_Å": 2.14}, "Ti": {"count": 10, "shortest_Å": 2.68, "mean_Å": 3.13}}, "charge_e": 1.42, "volume_Å³": 15.4, "moment_μB": 0.0}, "jump_Å": 3.15, "neighbours_left_behind": 10, "other_atoms_that_moved_over_1_Å": [], "band": [[0.0, 0.0], [0.5, 0.39], [0.9, 0.82], [1.3, 1.08], [1.9], [2.4, 1.34], [3.0, 0.23], [3.1, 0.0]], "moved_with_spin": false, "rise_in_the_cell's_pressure_from_start_to_top_GPa": 0.87, "estimated_change_at_a_relaxed_volume_eV": {"barrier": -0.03}}, "notes_on_the_results": {"doubts": ["The single points' electronic states put r²SCAN's barrier about 0.1 eV lower than those in which the atoms were moved."]}}, {"hop": 3, "cell": 2, "between_sites_of": "Ti", "no_binding": "Beside the vacancy the guest led to an arrangement that is lower for the host's own atom too, and that gain would count as binding.", "barrier_eV": {"PBEsol": 3.69, "RPBE": 3.17}, "end_over_start_eV": {"r²SCAN": 0.6, "PBEsol": 0.54, "RPBE": 0.49}, "substitution_energy_eV": {"r²SCAN": 2.68, "PBEsol": 2.42, "RPBE": 2.42}, "barrier_of_the_host's_own_atom_eV": {"r²SCAN": 2.2, "PBEsol": 2.25, "RPBE": 1.92}, "vacancy's_formation_energy_with_no_guest_eV": {"r²SCAN": 2.98, "PBEsol": 3.53, "RPBE": 2.64}, "log10_of_the_hop's_rate_per_s": {"100 °C": {"r²SCAN": -33.8, "PBEsol": -36.9, "RPBE": -30.0, "spread": 6.9}, "400 °C": {"r²SCAN": -12.7, "PBEsol": -14.5, "RPBE": -10.6, "spread": 3.9}}, "in_r²SCAN": {"with_no_vacancy": {"distance_from_the_site_Å": 0.1, "neighbours": {"N": {"count": 5, "shortest_Å": 2.01, "mean_Å": 2.11}, "Ti": {"count": 11, "shortest_Å": 2.65, "mean_Å": 3.11}}, "charge_e": 1.36, "volume_Å³": 14.5, "moment_μB": 0.0}, "at_the_start": {"neighbours": {"N": {"count": 5, "shortest_Å": 1.98, "mean_Å": 2.05}, "Ti": {"count": 11, "shortest_Å": 2.98, "mean_Å": 3.19}}, "charge_e": 1.78, "volume_Å³": 13.5, "moment_μB": 0.0}, "at_the_top": {"neighbours": {"N": {"count": 3, "shortest_Å": 1.87, "mean_Å": 1.92}, "Ti": {"count": 8, "shortest_Å": 2.8, "mean_Å": 3.11}}, "charge_e": 1.46, "volume_Å³": 16.6, "moment_μB": 0.4, "cell's_moment_μB": 0.2, "moment's_size_in_each_method_μB": {"r²SCAN": 0.4, "PBEsol": 0.0, "RPBE": 0.3}}, "moving_most_across_the_top": "the guest", "at_the_end": {"neighbours": {"N": {"count": 6, "shortest_Å": 1.94, "mean_Å": 2.13}, "Ti": {"count": 9, "shortest_Å": 2.74, "mean_Å": 3.06}}, "charge_e": 1.97, "volume_Å³": 11.7, "moment_μB": 0.0, "cell's_moment_μB": 0.5}, "jump_Å": 2.33, "neighbours_left_behind": 9, "other_atoms_that_moved_over_1_Å": [], "band": [[0.0, 0.0], [0.0, 0.09], [0.1, 0.31], [0.2, 1.28], [1.0, 3.4], [1.9, 1.53], [2.3, 0.75], [2.3, 0.54]], "moved_with_spin": false, "rise_in_the_cell's_pressure_from_start_to_top_GPa": 1.29, "estimated_change_at_a_relaxed_volume_eV": {"barrier": -0.04}}}, {"hop": 4, "cell": 2, "between_sites_of": "Ti", "barrier_eV": {"r²SCAN": 1.57, "PBEsol": 1.67, "RPBE": 1.53}, "end_over_start_eV": {"r²SCAN": -0.43, "PBEsol": -0.34, "RPBE": -0.33}, "substitution_energy_eV": {"r²SCAN": 2.66, "PBEsol": 2.33, "RPBE": 2.39}, "binding_to_the_vacancy_eV": {"r²SCAN": -0.23, "PBEsol": -0.19, "RPBE": -0.14}, "activation_over_the_host's_own_atom_eV": {"r²SCAN": 0.63, "PBEsol": 0.65, "RPBE": 0.63}, "barrier_of_the_host's_own_atom_eV": {"r²SCAN": 1.16, "PBEsol": 1.21, "RPBE": 1.05}, "vacancy's_formation_energy_with_no_guest_eV": {"r²SCAN": 2.35, "PBEsol": 2.69, "RPBE": 1.91}, "log10_of_the_hop's_rate_per_s": {"100 °C": {"r²SCAN": -8.3, "PBEsol": -9.7, "RPBE": -7.8, "spread": 1.9}, "400 °C": {"r²SCAN": 1.4, "PBEsol": 0.6, "RPBE": 1.7, "spread": 1.1}}, "in_r²SCAN": {"with_no_vacancy": {"distance_from_the_site_Å": 0.1, "neighbours": {"N": {"count": 4, "shortest_Å": 1.92}, "Ti": {"count": 9, "shortest_Å": 2.69, "mean_Å": 3.06}}, "charge_e": 1.42, "volume_Å³": 15.6, "moment_μB": 0.0}, "at_the_start": {"neighbours": {"N": {"count": 4, "shortest_Å": 1.87, "mean_Å": 1.94}, "Ti": {"count": 8, "shortest_Å": 2.82, "mean_Å": 3.09}}, "charge_e": 1.77, "volume_Å³": 15.0, "moment_μB": 0.0, "atoms_near": "N -0.71 1.71 0.21; N -0.01 -0.37 1.90; N 1.81 0.14 -0.76; N -0.57 -1.11 -1.54; Ti -1.01 1.31 2.28; Ti 1.44 -1.37 -2.08; Ti -0.78 -2.16 1.90; Ti 0.93 2.87 0.59; Ti -0.48 -2.98 -0.82; Ti -2.72 -1.39 -0.88; Ti 3.12 0.55 0.74; Ti 1.86 1.51 -2.38; N -2.09 -2.89 0.29"}, "at_the_top": {"neighbours": {"N": {"count": 4, "shortest_Å": 1.88, "mean_Å": 2.05}, "Ti": {"count": 10, "shortest_Å": 2.73, "mean_Å": 3.25}}, "charge_e": 1.55, "volume_Å³": 16.9, "moment_μB": 0.3, "cell's_moment_μB": 0.4, "moment's_size_in_each_method_μB": {"r²SCAN": 0.3, "PBEsol": 0.0, "RPBE": 0.0}}, "moving_most_across_the_top": "the guest", "at_the_end": {"neighbours": {"N": {"count": 5, "shortest_Å": 1.97, "mean_Å": 2.11}, "Ti": {"count": 11, "shortest_Å": 2.66, "mean_Å": 3.22}}, "charge_e": 1.48, "volume_Å³": 14.6, "moment_μB": 0.0, "cell's_moment_μB": 0.3}, "jump_Å": 2.27, "neighbours_left_behind": 5, "other_atoms_that_moved_over_1_Å": [], "band": [[0.0, 0.0], [0.1, 0.22], [0.1, 0.29], [0.2, 0.83], [0.8, 1.55], [1.3, 1.18], [1.5, 0.87], [1.8, 0.22], [2.1, -0.26], [2.3, -0.48]], "moved_with_spin": false, "rise_in_the_cell's_pressure_from_start_to_top_GPa": 0.27, "estimated_change_at_a_relaxed_volume_eV": {"barrier": 0.0}}}], "run_times": ["r²SCAN relaxations and elastic bands in our DFT code, for a hop into a vacancy, 8 runs (119 atoms): 20 to 43 s each on one H200.", "searches for lower electronic states, and single points in r²SCAN, PBEsol and RPBE, in our DFT code, 14 runs (119 to 120 atoms): 33 to 145 s each on one H200.", "a search for paths on the learned potential PET-MAD-S 1.6, 4 runs (119 atoms): 760 to 994 s each on 4 vCPUs (AMD EPYC).", "r²SCAN relaxations in our DFT code, of a guest on the host's site, 4 runs (120 atoms): 127 to 163 s each on 8 vCPUs (AMD EPYC, Intel Xeon).", "r²SCAN relaxation of an element's crystal in our DFT code, 2 runs (1 to 2 atoms): 9 to 12 s each on 8 vCPUs (AMD EPYC).", "PBEsol relaxation of an element's crystal in our DFT code, 2 runs (1 to 2 atoms): 7 to 8 s each on 8 vCPUs (AMD EPYC).", "RPBE relaxation of an element's crystal in our DFT code, 2 runs (1 to 2 atoms): 8 s each on 8 vCPUs (AMD EPYC)."]}